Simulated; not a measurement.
{"formula": "Fe5ZnAl2", "space_group": "I4/mmm", "property": "relaxed structure and formation energy", "method": {"name": "r²SCAN", "program": "dft", "known_error": "On magnetic metals in our tests, it missed measured formation enthalpies by 0.08 eV per atom and volumes by 2% on average. Its competing phases and elements may have used any of our builds. Put on one zero, their energies agreed within 0.13 meV per atom in nine of ten, but about one magnetic run in fifty ended in another state."}, "notes": ["DFT took every step of the relaxation. No distortion of lower symmetry was looked for, except any that an order of spins or orbitals brings, so the crystal may be unstable against one.", "The hull is built from a list of measured and predicted phases of these elements, in the same method. Most of those were relaxed by a learned potential and then loosely by DFT, which in a few left the potential's cell as it was.", "In our tests the cohesive energies of 22 transition metals missed by 0.4 eV per atom on average, and a compound carries its elements' errors in proportion.", "The states at the Fermi level are averaged over about 0.1 eV.", "A label such as Fe1 counts that element's sites, in the structure's order.", "The formation energy is relative to ferromagnetic bcc Fe, hcp Zn and fcc Al.", "Our list of phases has no other structure of this formula, so none was compared.", "r²SCAN puts the magnetic metals Cr, Fe and Co too low in energy beside many of their compounds, so one that has been made can seem unstable, most of all where that element is among its competing phases. In our tests, the formation energies of CoSb, Co₂P, Zr₂Co, HfCo₂, FeGe, FeSi and Cr₃Si lay about 0.1 to 0.2 eV per atom above measured ones, but those of Pt's alloys with Cr or Fe (CrPt₃, FePt, FePt₃ and Fe₃Pt) lay about as far below.", "r²SCAN can give a metal moments that are too large, or that the real one lacks, and can choose the wrong order."], "values": {"formation_energy_eV_per_atom": -0.055, "energy_above_hull_meV_per_atom": 125, "cohesive_energy_eV_per_atom": 4.05, "band_gap_eV": 0.0, "states_at_fermi_level_per_eV_per_atom": 0.79, "unenhanced_sommerfeld_coefficient_mJ_per_K2_per_mol_of_atoms": 1.87, "density_g_per_cm3": 6.67, "volume_Å3_per_atom": 12.4, "magnetic_order": "ferromagnetic", "kind_of_order_is_decided_in_this_method": true, "net_moment_μB_per_formula_unit": 12.15, "dimensions_of_bonding": 3, "is_polar": false, "nearest_neighbours_Å": {"Fe–Al": 2.53, "Fe–Fe": 2.53, "Fe–Zn": 2.53}, "neighbours": {"Fe1": "8 Fe at 2.53 Å and 2 Zn at 2.77 Å", "Fe2": "4 Fe (2 at 2.53 and 2 at 2.77 Å), 2 Zn at 2.53 Å and 4 Al at 2.53 Å", "Zn": "10 Fe (8 at 2.53 and 2 at 2.77 Å)", "Al": "8 Fe at 2.53 Å and 2 Al at 2.77 Å"}, "shortest_distances_of_other_pairs_Å": {"Zn–Al": 2.99}, "lowest_mixture_of_other_formulas": [{"formula": "Fe2Al", "space_group": "P-3m1", "share_of_atoms": 0.542, "formation_energy_eV_per_atom": -0.227, "structure_is_from": "Alexandria"}, {"formula": "Fe3Al", "space_group": "R-3m", "share_of_atoms": 0.278, "formation_energy_eV_per_atom": -0.188, "structure_is_from": "our own calculations"}, {"formula": "Fe4Zn9", "space_group": "I-43m", "share_of_atoms": 0.181, "formation_energy_eV_per_atom": -0.031, "structure_is_from": "the Materials Project"}], "energy_above_that_mixture_meV_per_atom": 125, "lower_form_from_a_second_start": {"space_group": "I4/mmm", "cell": {"a": 5.147, "c": 7.513}, "sites": [["Fe", "2a", 0, 0, 0], ["Fe", "8f", 0.25, 0.25, 0.25], ["Zn", "2b", 0, 0, 0.5], ["Al", "4c", 0, 0.5, 0]]}}, "structure": {"cell": {"a": 5.989, "c": 5.53}, "sites": [["Fe", "2a", 0, 0, 0], ["Fe", "8f", 0.25, 0.25, 0.25], ["Zn", "2b", 0, 0, 0.5], ["Al", "4c", 0, 0.5, 0]], "relaxed_in": "r²SCAN", "before_relaxation": {"source": "a calculated one from the Alexandria database", "space_group": "I4/mmm", "cell": {"a": 5.805, "c": 5.667}, "sites": [["Fe", "2a", 0, 0, 0], ["Fe", "8f", 0.25, 0.25, 0.25], ["Zn", "2b", 0, 0, 0.5], ["Al", "4c", 0, 0.5, 0]]}}, "notes_on_the_results": {"notes": ["Started from a learned potential's guess instead, DFT relaxes the crystal into another form, with space group I4/mmm and 12.44 Å³ per atom, which is 81 meV per atom lower, and which the energy above the hull doesn't count. That form is ferromagnetic, with moments of up to 2.63 μB within atomic spheres.", "Neighbours in that form: Fe1 has 4 Al at 2.57 Å and 8 Fe at 2.62 Å [cuboctahedron]. Fe2 has 6 Fe (4 at 2.57 and 2 at 2.62 Å), 2 Zn at 2.62 Å and 4 Al at 2.62 Å [cuboctahedron]. Zn has 4 Al at 2.57 Å and 8 Fe at 2.62 Å [cuboctahedron]. Al has 10 Fe (2 at 2.57 and 8 at 2.62 Å) and 2 Zn at 2.57 Å [cuboctahedron]. The shortest Al–Al distance is 3.64 Å.", "The other values and the later notes are of the crystal, and not of that form."]}, "run_times": {"relaxation_and_ground_state": ["The learned potential PET-OMat, first guess at the structure, which DFT may not use (8 atoms): 7 s on 4 vCPUs (AMD EPYC).", "r²SCAN single point, 15 runs: from 6 s (8 atoms, 432 k-points, light settings) to 29 s (8 atoms, 432 k-points, spin-polarised, light settings) on 4 vCPUs, summing to 4.0 min.", "r²SCAN single point, 12 runs (spin-polarised): from 7 s (16 atoms, 216 k-points, light settings) to 26 s (16 atoms, 500 k-points) on 16 vCPUs, summing to 2.5 min.", "r²SCAN relaxation, 9 runs (spin-polarised): from 10 s (8 atoms, 10×10×10 k-mesh, 4 steps) to 25 s (8 atoms, 8×8×8 k-mesh, 8 steps) on 16 vCPUs, summing to 2.4 min.", "r²SCAN relaxation (8 atoms, 192 k-points, spin-polarised, 5 steps): 23 s on 4 vCPUs (Intel Xeon).", "r²SCAN single point (16 atoms, 256 k-points, spin-polarised, light settings): 52 s on 16 vCPUs (Intel Xeon).", "r²SCAN single point with band energies (8 atoms, 864 k-points, bands at 216 k-points, spin-polarised): 24 s on 16 vCPUs (Intel Xeon).", "Together these used 2.0 vCPU-hours."]}}